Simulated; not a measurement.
{"molecule": "TiHF", "what": "The cross section and rate for the ionisation of fluorohydridotitanium by electrons, with its polarisability, in the gas", "formula": "HFTi", "about": "Each species is calculated as one molecule in vacuum, in its lowest form found. Molecules are chosen to fill series, and some have never been made.", "series": ["The ions of MHF, in the gas", "The ions of TiFX, in the gas", "The ions of TiHX, in the gas", "The ions of TiHₙF, in the gas", "The ions of TiH₂₋ₙFₙ, in the gas", "The ions of TiHFₙ, in the gas"], "method": {"structure": "The lowest form found of the neutral, a triplet, from starts that the learned potential OrbMol-v2 proposed. It was relaxed in ωB97X-D3(BJ), in PySCF.", "cross_section": "The binary-encounter-Bethe (BEB) model of Kim and Rudd (Phys. Rev. A 50, 3954), a formula with no fitted constant, on the binding and kinetic energies of Hartree–Fock orbitals from PySCF 2.15.1. Those are in def2-TZVP. The level with the largest share (94%) of the orbital that ωB97X-D3(BJ)'s ion lacks is moved to ωB97M-V's vertical ionisation energy, as is any that lies above that, and the others keep Hartree–Fock's energies, which are often too deep. The rates depend strongly on those levels, so they're rougher than the peak. It's the total over all the ions that a collision gives, but leaves out excitation followed by autoionisation. Orbitals of like energies are listed together. Atoms beyond Ne have that basis uncontracted, and SBKJC core potentials, after Huo and Kim (Chem. Phys. Lett. 319, 576). Ionisation from those cores is left out.", "on_G₀W₀'s_levels": "The same sum, on ωB97X-D3(BJ)'s orbitals in that basis, with their binding energies from PySCF's G₀W₀ (density-fitted, by analytic continuation), and with no level moved. Each estimates a band of the photoelectron spectrum, without spin–orbit coupling, though beyond about 20 eV a real band often breaks up into satellites. Levels that DFT puts deeper than 40 eV only keep DFT's energies, and are marked so. A level's make-up is Löwdin's, in the free atoms' orbitals. Each spin has levels of its own, which only roughly stand for the ion's multiplets.", "dipole_and_polarisability": "ωB97M-V without its VV10 term, in PySCF, with all electrons in x2c-TZVPPall and diffuse functions. The polarisability is the electronic part alone, from the dipole in small static fields."}, "checks_against_measurements": ["On 1 measured peak cross section of a transition metal's compound, BEB on Hartree–Fock's levels is off by 0.30 Å² (2.0%), but that is too few to judge. BEB on G₀W₀'s levels is off by 9.7%.", "The rates, and the cross sections away from the peak, aren't checked.", "On 23 measured first photoelectron bands of transition metals' compounds (mostly closed shells), G₀W₀ is off by a mean of 0.25 eV (2.6%) and at most 0.7 eV, which passes the limit of 5% that was set beforehand. Their deeper levels aren't checked.", "On 16 measured polarisabilities (of hydrides, halides, three metallocenes and OsO4), ωB97M-V is off by a mean of 0.31 Å³ (3.6%), which passes the limit of 6% that was set beforehand, as do its trends. It had no case like this one, so this counts as unchecked."], "vertical_ionisation_energy_eV": {"ωB97M-V": 7.84, "PBE0-D3(BJ)": 7.9, "r²SCAN-D4": 7.88, "B2GP-PLYP-D3(BJ)": 7.88, "CCSD(T)": 7.85}, "Hartree–Fock_orbitals_[binding_eV,kinetic_eV,electrons]": [[8.8, 47.9, 1, "moved to the ionisation energy"], [10.9, 17.1, 1], [11.0, 39.7, 1], [12.0, 104.3, 1], [16.0, 79.6, 4], [16.6, 84.6, 2], [40.2, 107.0, 2], [47.3, 65.4, 2], [48.5, 64.9, 1], [51.5, 65.2, 3], [78.0, 36.9, 1], [81.2, 36.9, 1], [713.4, 1013.4, 2]], "BEB_cross_section_Å²": {"8 eV": 0.0134, "10 eV": 0.197, "12 eV": 0.49, "15 eV": 1.11, "20 eV": 2.16, "30 eV": 3.61, "50 eV": 4.72, "70 eV": 5.09, "100 eV": 5.11, "200 eV": 4.34, "500 eV": 2.72, "1000 eV": 1.7}, "its_peak": {"eV": 86, "Å²": 5.14}, "BEB_rate_coefficient_for_Maxwellian_electrons_m³_per_s": {"kT = 2 eV": {"value": 2.7e-16, "with_the_methods'_highest_and_lowest_ionisation_energies": [2.6e-16, 2.7e-16]}, "kT = 3 eV": {"value": 1.6e-15, "with_the_methods'_highest_and_lowest_ionisation_energies": [1.6e-15, 1.6e-15]}, "kT = 5 eV": {"value": 8.6e-15, "with_the_methods'_highest_and_lowest_ionisation_energies": [8.5e-15, 8.6e-15]}, "kT = 10 eV": {"value": 3.8e-14, "with_the_methods'_highest_and_lowest_ionisation_energies": [3.8e-14, 3.8e-14]}}, "on_G₀W₀'s_levels": {"G₀W₀_levels_[binding_eV,kinetic_eV,electrons,make-up]": [[7.8, 59.5, 1, "49% Ti 3d, 42% Ti 4s"], [8.9, 103.1, 1, "93% Ti 3d"], [10.3, 20.9, 1, "69% H 1s"], [10.4, 30.0, 1, "62% H 1s, 20% Ti 3d"], [14.3, 80.9, 4, "92% F 2p"], [14.8, 86.6, 2, "88% F 2p"], [34.8, 108.9, 2, "90% F 2s"], [42.5, 64.9, 2, "100% Ti 3p", "DFT's"], [43.4, 64.1, 1, "95% Ti 3p", "DFT's"], [44.6, 64.9, 3, "98% Ti 3p", "DFT's"], [68.0, 36.6, 1, "99% Ti 3s", "DFT's"], [69.7, 36.7, 1, "99% Ti 3s", "DFT's"], [672.4, 1012.9, 2, "100% F 1s", "DFT's"]], "BEB_cross_section_Å²": {"8 eV": 0.0181, "10 eV": 0.218, "12 eV": 0.674, "15 eV": 1.41, "20 eV": 2.71, "30 eV": 4.28, "50 eV": 5.52, "70 eV": 5.91, "100 eV": 5.91, "200 eV": 4.98, "500 eV": 3.11, "1000 eV": 1.94}, "its_peak": {"eV": 84, "Å²": 5.96}, "BEB_rate_coefficient_for_Maxwellian_electrons_m³_per_s": {"kT = 2 eV": 3.4e-16, "kT = 3 eV": 2.1e-15, "kT = 5 eV": 1.1e-14, "kT = 10 eV": 4.6e-14}, "agreement": "Its first level, at 7.76 eV, is 1% below ωB97M-V's vertical ionisation energy. Its peak is 16% above that on Hartree–Fock's levels, and its rate at kT = 3 eV is 26% above theirs."}, "in_ωB97M-V": {"dipole_moment_D": 3.01, "mean_polarisability_Å³": 8.53}, "atoms_in_ωB97X-D3(BJ)_Å": "Ti 0.000 0.000 0.000; H -0.444 -1.707 0.047; F 1.411 0.802 0.787", "run_times": ["ωB97X-D3(BJ) relaxations of a neutral species, with its vibrations, and its single points in four functionals and with spin–orbit coupling, and its ions at that structure, its Hartree–Fock orbitals and its dipole in small fields, in PySCF (3 atoms): 418 s on 4 vCPUs (AMD EPYC).", "ωB97X-D3(BJ) single points of a neutral and its cation, with the neutral's Hartree–Fock orbitals and G0W0 levels, in PySCF (3 atoms): 26 s on 4 vCPUs (Intel Xeon)."]}